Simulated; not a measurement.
{"formula": "BaCu3", "space_group": "R-3m", "property": "orbital make-up of the electronic states", "method": {"name": "r²SCAN, with Löwdin's projections of the states", "program": "our DFT code", "known_error": "In our tests on 61 crystals, our DFT code and VASP agreed within 0.05 eV on a centre and 1 point on a share nine times in ten, but another choice of orbitals often changes a share by 10 to 60% of itself, and typically moves a centre by 0.1 eV, or by 0.3 for an early metal's d and 0.7 for a metal's p."}, "notes": ["Our DFT code projects the states on free atoms' orbitals, made orthogonal by Löwdin's method, and our own script averages over energy, so counts and shares are approximate.", "A shell's centre is the mean energy of the middle 80% of its filled states, over all its element's atoms, and its marks are the means around their 10% and 90% points. Its count includes its share of the bonds, so a formally empty shell has one too.", "Energies are from the Fermi level, and states are counted down to −12 eV, or −17 for Ba 5p. A shell may have gaps between its marks, so its centre is a mean and needn't be a level. Weight in a distant band can pull a mark far out, and the centre too.", "Densities of states are of both spins, and are converged to about 5%, except beside narrow peaks and in dips. Those at the Fermi level are averaged over about 0.1 eV, so beside a steep edge they take in its tail.", "The empty d shell of Ba is projected on for the shares, and not for the counts.", "The d shell of Ba is wide enough to take in part of the neighbours' states, so its weight at the Fermi level can be too high.", "These states are calculated without spin–orbit coupling, which would split Ba 5p."], "caution": "Some of these results are doubtful; see the notes after them.", "structure": {"cell": {"a": 4.234, "c": 16.499}, "sites": [["Ba", "3a", 0, 0, 0], ["Cu", "3b", 0, 0, 0.5], ["Cu", "6c", 0, 0, 0.1867]], "relaxed_in": "r²SCAN", "starting_structure": "a calculated one from the Alexandria database"}, "values": {"filled_shells": {"Ba 5p": {"electrons_per_atom": 6.0, "centre_eV": -14.06, "lower_mark_eV": -14.3, "upper_mark_eV": -13.9}, "Cu 3d": {"electrons_per_atom": 9.8, "centre_eV": -2.9, "lower_mark_eV": -4.0, "upper_mark_eV": -2.0}}, "states_at_the_fermi_level_per_eV_per_atom": 0.41, "mean_states_per_eV_per_atom_in_ranges_from_the_fermi_level": {"−1.5 to 0 eV": 0.42, "−0.3 to 0 eV": 0.49, "0 to 0.3 eV": 0.35, "0 to 1.5 eV": 0.61}, "shares_at_the_fermi_level_percent": {"Ba 5d": 39, "Cu 3d": 18, "the rest": 42}, "states_at_the_fermi_level_per_eV_per_atom_of_its_element": {"Ba 5d": 0.64, "Cu 3d": 0.1}}, "ground_state": {"method": "r²SCAN", "program": "our DFT code", "energy_above_hull_meV_per_atom": 0, "magnetic_order": "none"}, "notes_on_the_results": {"notes": ["Within 1.5 eV of the Fermi level the density of states, per eV and atom and averaged over about 0.1 eV, is highest (0.80) at +0.95 eV. Within 1.5 eV of the Fermi level it is lowest (0.35) at +0.25 eV.", "The rest of the states lies in shells that aren't named, such as most elements' outer s, or in no orbital, as between the atoms. At the Fermi level it is so large that the named shells are a poor description. Most metals' empty p shells aren't projected on, so their neighbours' counts and shares take in part of that weight."]}, "run_times": {"this_property": ["Our DFT code, r²SCAN single point with density of states, 2 runs (4 atoms, 10×10×10 k-mesh, 18×18×18 k-mesh for the density of states): 6 to 13 s each on 16 vCPUs (AMD EPYC).", "Of these, the runs added for the analysis of the shells (methods run: r²SCAN) used 96 vCPU-seconds.", "Of these, the runs added for the analysis of the Fermi level (methods run: r²SCAN) used 3.5 vCPU-minutes.", "A calculation may also rest on runs that weren't added for it."]}}